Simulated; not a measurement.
{"formula": "LaPt2ZnGa", "space_group": "I-4m2", "property": "optical response and colour of a metal", "method": {"name": "r²SCAN", "program": "dft", "known_error": "In our tests on 21 metals, its reflectance near 633 nm missed the measured one by 4 percentage points in the median, but by 19 to 28 in copper, TiN and AuAl₂, and in an earlier test by 38 in VN."}, "notes": ["The spectrum is that of independent particles, without local fields or spin–orbit coupling. The free electrons' damping isn't calculated, but taken as 0.1 eV. The transitions between bands are smeared by 0.1 eV, and their lifetimes, which would smooth peaks and dips, are left out.", "A reflectance is a flat surface's at normal incidence, and the colour is that of its mirror reflection in daylight. They and ε are means over polarisations. The film is free-standing and has that mean ε, and the sunlight is AM1.5G. The sphere is far smaller than the wavelength, and a value for a range is a mean over photon energy. The dip is the lowest clear local minimum from 390 to 750 nm, and its place is only rough.", "r²SCAN misplaces the f levels of La, so the transitions from or to them are unreliable.", "The lowest plasmon is taken as the first energy at which ε₁ rises through zero with an ε₂ under 2, or under 5 if that zero is sharp. The strongest peak of energy loss can lie far higher. Over 8 eV ε₁ often grazes zero, so the plasmon can be many eV wide, and another zero could have counted. Its energy hasn't been tested against measurement."], "structure": {"cell": {"a": 4.146, "c": 11.437}, "sites": [["La", "2a", 0, 0, 0], ["Pt", "4e", 0, 0, 0.3811], ["Zn", "2c", 0, 0.5, 0.25], ["Ga", "2d", 0, 0.5, 0.75]], "relaxed_in": "r²SCAN", "starting_structure": "a calculated one from the Alexandria database"}, "values": {"unscreened_plasma_energy_of_free_electrons_eV": 5.4, "least_unscreened_plasma_energy_over_polarisations_eV": 4.33, "polarisation_of_plasmon_and_onset": "across c", "lowest_plasmon_eV": 13.19, "interband_onset_eV": null, "reflectance_percent": {"450 nm": 43, "550 nm": 40, "633 nm": 64, "650 nm": 66}, "permittivity_at_633_nm": {"ε1": -8.1, "ε2": 9.2}, "dip_in_reflectance": {"wavelength_nm": 520, "reflectance_percent": 36}, "interband_ε2": {"0.5 eV": 83, "0.75 eV": 47, "1 eV": 35, "1.25 eV": 26, "1.5 eV": 15, "2 eV": 8.1, "3 eV": 14, "5 eV": 6.5}, "plasmonic_quality_−ε1/ε2_at_633_nm": 0.88, "colour_CIELAB": {"L*": 73, "a*": 18, "b*": 3, "C*": 18}, "sunlight_absorbed_by_an_opaque_piece_percent": 36, "daylight_through_a_10_nm_film_percent": 46, "width_of_hyperbolic_range_eV": 0.0, "absorption_of_a_small_sphere_in_water_um2_per_um3": {"400 to 700 nm": 21, "700 to 1350 nm": 5.0}, "mean_interband_ε2_from_800_to_2500_nm": 37}, "ground_state": {"method": "r²SCAN", "program": "dft", "energy_above_hull_meV_per_atom": 21, "magnetic_order": "none"}, "notes_on_the_results": {"notes": ["The free electrons' plasma energy is 5.40 eV (5.9 across c and 4.3 along c). The plasmon is given for light polarised across c, where the crystal conducts best. That polarisation's ε₁ first rises through zero at 2.29 eV, but with an ε₂ of 7.0 that is too damped to count as a plasmon. The lowest zero that is sharp, or has little loss, is the plasmon at 13.19 eV. By axis, the lowest plasmons are: none under 8 eV (a zero at 2.29 eV is too damped) across c and 5.76 eV (a zero at 2.32 eV is too damped) along c.", "Up to 8 eV, the mean ε₂ of the transitions between bands has a local peak of 14 at 3.0 eV. For light polarised across c, the ε₂ of the transitions between bands is already over 1 at 0.3 eV, the lowest energy that is looked at, so no onset is given. A clear window, in which it stays under 1 just above the plasmon, is looked for only where the plasmon lies under 5 eV.", "At 633 nm, depending on the polarisation, it reflects 61% across c and 70% along c, a contrast of 9 points.", "Between 0.5 and 5 eV, a small sphere of it in water absorbs with its most prominent peak at 2.16 eV, where its cross-section for each volume is 32 μm² per μm³ and ε is −2.8 + 7.2i for the polarisation that absorbs most. By 5 eV that cross-section has risen further, to 75. The sphere's plasmon needs ε₁ near −3.5 and a small ε₂.", "From 7.10 eV to 7.56 eV, ε₁ is negative for one polarisation and positive for another, and that is the widest of several such stretches. But to count as hyperbolic it has to be larger in size than ε₂ in both, and no such range is 0.05 eV wide. Within that stretch it comes nearest at 7.37 eV, where ε is −0.31 + 3.9i across c and 0.32 + 4.1i along c."]}, "run_times": {"this_property": ["r²SCAN single point with independent-particle optics (5 atoms, 800 k-points, 400-point k-mesh for the optics, 90 bands, k·p interpolation between the k-points): 74 s on 4 vCPUs (AMD EPYC)."]}}